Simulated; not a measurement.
{"formula": "Ir2InGa", "space_group": "P4/mmm", "property": "Bader charges", "method": {"name": "r²SCAN, with Bader's analysis of the density", "program": "our DFT code", "known_error": "In our tests on over 100 crystals, our DFT code's and VASP's mean charges of an element differed by 0.01 e in the median, and by about 0.3 e at most, in perchlorates, where our DFT code's match a calculation with all the electrons."}, "notes": ["A Bader charge is not an oxidation state: in a salt it's usually smaller, and in an alloy it also counts how the atoms share the space.", "Our own script averages the atoms' charges, and gives any maximum of the density on a bond between two like atoms of a non-metal or metalloid to those atoms.", "Electrons between the atoms, as in an electride, count as an atom's unless the density has a maximum there.", "The values leave out spin–orbit coupling."], "values": {"mean_charges_e": {"Ir": -0.88, "In": 0.86, "Ga": 0.89}, "mean_basin_volumes_Å3": {"Ir": 18.8, "In": 14.0, "Ga": 9.7}}, "structure": {"cell": {"a": 2.989, "c": 6.851}, "sites": [["Ir", "2g", 0, 0, 0.2779], ["In", "1c", 0.5, 0.5, 0], ["Ga", "1d", 0.5, 0.5, 0.5]], "relaxed_in": "r²SCAN", "starting_structure": "a calculated one from the Alexandria database"}, "ground_state": {"method": "r²SCAN", "program": "our DFT code", "energy_above_hull_meV_per_atom": 34, "magnetic_order": "none"}, "run_times": {"this_property": ["Our DFT code, r²SCAN single point with Bader charges (4 atoms, 3,388 k-points): 20 s on 4 vCPUs (AMD EPYC)."]}}